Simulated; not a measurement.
{"formula": "RhAuGa4", "space_group": "Imma", "property": "optical response and colour of a metal", "method": {"name": "r²SCAN", "program": "dft", "known_error": "In our tests on 21 metals, its reflectance near 633 nm missed the measured one by 4 percentage points in the median, but by 19 to 28 in copper, TiN and AuAl₂, and in an earlier test by 38 in VN."}, "notes": ["The spectrum is that of independent particles, without local fields or spin–orbit coupling. The free electrons' damping isn't calculated, but taken as 0.1 eV. The transitions between bands are smeared by 0.1 eV, and their lifetimes, which would smooth peaks and dips, are left out.", "A reflectance is a flat surface's at normal incidence, and the colour is that of its mirror reflection in daylight. They and ε are means over polarisations. The film is free-standing and has that mean ε, and the sunlight is AM1.5G. The sphere is far smaller than the wavelength, and a value for a range is a mean over photon energy. The dip is the lowest clear local minimum from 390 to 750 nm, and its place is only rough.", "The lowest plasmon is taken as the first energy at which ε₁ rises through zero with an ε₂ under 2, or under 5 if that zero is sharp. The strongest peak of energy loss can lie far higher. Over 8 eV ε₁ often grazes zero, so the plasmon can be many eV wide, and another zero could have counted. Its energy hasn't been tested against measurement."], "values": {"unscreened_plasma_energy_of_free_electrons_eV": 6.36, "least_unscreened_plasma_energy_over_polarisations_eV": 5.98, "polarisation_of_plasmon_and_onset": "none, as they are those of the mean ε", "lowest_plasmon_eV": 14.73, "interband_onset_eV": null, "reflectance_percent": {"450 nm": 49, "550 nm": 56, "633 nm": 71, "650 nm": 73}, "permittivity_at_633_nm": {"ε1": -11, "ε2": 10}, "dip_in_reflectance": {"wavelength_nm": 490, "reflectance_percent": 46}, "interband_ε2": {"0.5 eV": 115, "0.75 eV": 65, "1 eV": 31, "1.25 eV": 20, "1.5 eV": 15, "2 eV": 9.4, "3 eV": 14, "5 eV": 4.9}, "plasmonic_quality_−ε1/ε2_at_633_nm": 1.1, "colour_CIELAB": {"L*": 81, "a*": 9, "b*": 10, "C*": 13}, "sunlight_absorbed_by_an_opaque_piece_percent": 28, "daylight_through_a_10_nm_film_percent": 39, "width_of_hyperbolic_range_eV": 0.0, "absorption_of_a_small_sphere_in_water_um2_per_um3": {"400 to 700 nm": 20, "700 to 1350 nm": 2.8}, "mean_interband_ε2_from_800_to_2500_nm": 42}, "structure": {"cell": {"a": 5.881, "b": 6.218, "c": 11.623}, "sites": [["Rh", "4e", 0, 0.25, 0.1191], ["Au", "4e", 0, 0.25, 0.6323], ["Ga", "8f", 0.2387, 0, 0], ["Ga", "8g", 0.25, 0.0279, 0.25]], "relaxed_in": "r²SCAN", "starting_structure": "a calculated one from the Alexandria database"}, "ground_state": {"method": "r²SCAN", "program": "dft", "energy_above_hull_meV_per_atom": 33, "magnetic_order": "none"}, "notes_on_the_results": {"notes": ["The free electrons' plasma energy is 6.36 eV (6.5 along a, 6.6 along b and 6.0 along c). With the transitions between bands, the lowest plasmon lies at 14.73 eV, where the mean ε₁ rises through zero and ε₂, with the free electrons' part, is 0.86.", "Up to 8 eV, the mean ε₂ of the transitions between bands has local peaks of 15 at 3.2 eV and 6.2 at 6.1 eV. It is already over 1 at 0.3 eV, the lowest energy that is looked at, so no onset is given. A clear window, in which it stays under 1 just above the plasmon, is looked for only where the plasmon lies under 5 eV.", "At 633 nm, depending on the polarisation, it reflects 69% along a, 71% along b and 72% along c, a contrast of 3 points.", "Between 0.5 and 5 eV, a small sphere of it in water absorbs with its most prominent peak at 4.67 eV, where its cross-section for each volume is 105 μm² per μm³ and ε is −3.3 + 4.3i for the polarisation that absorbs most. The sphere's plasmon needs ε₁ near −3.5 and a small ε₂.", "From 2.52 eV to 2.65 eV, ε₁ is negative for one polarisation and positive for another. But to count as hyperbolic it has to be larger in size than ε₂ in both, and no such range is 0.05 eV wide. Within that stretch it comes nearest at 2.60 eV, where ε is −0.66 + 12i along a, 0.37 + 13i along b and −1.5 + 11i along c.", "The remaining notes are on the crystal's structure and ground state.", "The crystal's relaxation began in space group C2/m with 12 atoms in the primitive cell, and ended within 0.03 Å of the higher symmetry of space group Imma."]}, "run_times": {"this_property": ["r²SCAN single point with independent-particle optics (12 atoms, 288 k-points, 163 bands, k·p interpolation between the k-points): 79 s on 16 vCPUs (AMD EPYC)."]}}